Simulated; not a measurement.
{"formula": "MgAsS3", "space_group": "C2/m", "property": "electric field gradients and quadrupole couplings", "method": {"name": "r²SCAN+rVV10", "program": "dft", "known_error": "In our tests on 74 crystals, 83 quadrupole couplings of various elements lay typically 10% from the measured ones, and within 25% four times in five, though small ones can be far off."}, "notes": ["The gradients are for atoms at rest. Vzz is the tensor's principal value of largest size. A coupling is the size of eQVzz/h, for the isotope's tabulated quadrupole moment Q (Stone, IAEA, INDC(NDS)-0833, 2021). A site's number counts its element's sites in the structure's order.", "The remaining notes are on the crystal's structure and ground state.", "The gap in r²SCAN+rVV10 is typically 20 to 30% too narrow, by our tests."], "structure": {"cell": {"a": 6.188, "b": 10.721, "c": 6.894, "beta": 107.61}, "sites": [["Mg", "4g", 0, 0.1672, 0], ["As", "4i", 0.4372, 0, 0.8184], ["S", "4i", 0.2453, 0, 0.2529], ["S", "8j", 0.2565, 0.3296, 0.2528]], "relaxed_in": "r²SCAN+rVV10", "starting_structure": "a calculated one from the Alexandria database"}, "values": {"sites": {"Mg": {"Vzz_1e21_V_per_m2": -0.3, "asymmetry": 0.2, "isotope": "25Mg", "quadrupole_coupling_size_MHz": 1.44, "highest_NQR_line_MHz": 0.428}, "As": {"Vzz_1e21_V_per_m2": -1.4, "asymmetry": 0.45, "Vzz_axis": "towards a neighbouring As", "isotope": "75As", "quadrupole_coupling_size_MHz": 10.6, "highest_NQR_line_MHz": 5.46}, "S1": {"Vzz_1e21_V_per_m2": 21.6, "asymmetry": 0.08, "isotope": "33S", "quadrupole_coupling_size_MHz": 36.2, "highest_NQR_line_MHz": 18.1}, "S2": {"Vzz_1e21_V_per_m2": 21.8, "asymmetry": 0.05, "isotope": "33S", "quadrupole_coupling_size_MHz": 36.5, "highest_NQR_line_MHz": 18.3}}}, "ground_state": {"method": "r²SCAN+rVV10", "program": "dft", "energy_above_hull_meV_per_atom": 66, "magnetic_order": "none"}, "notes_on_the_results": {"notes": ["By Löwdin's projections, As's p orbital along the axis of Vzz holds 1.00 electrons, and the two across it 0.92 each on average. These counts move charge from anions to cations, so they compare only between sites with like neighbours, and to about 0.03 electron. In our tests an imbalance of under 0.2 electron followed the gradient poorly."]}, "run_times": {"this_property": ["r²SCAN+rVV10 single point with electric field gradients (10 atoms, 180 k-points): 7 s on 16 vCPUs (AMD EPYC).", "r²SCAN+rVV10 single point (10 atoms, 180 k-points): 8 s on 16 vCPUs (AMD EPYC).", "Together these used 4.0 vCPU-minutes."]}}